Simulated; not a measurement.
{"subject": "Diffusion of one Mn adatom on α-quartz SiO₂(0001) with 9.7 geminal silanols per nm²", "series": ["Adatoms on α-quartz SiO₂(0001) with 9.7 geminal silanols per nm², in which the adatom changes"], "substrate": "The cell has H₂₈O₈₄Si₃₅ and one adatom, in 12.88 × 12.88 Å at 120°, and is 24.8 Å high. The slab was cut from the bulk crystal, with five planes of Si. Its lowest layers are held at the bulk's places, and their cut bonds are capped with OH. Its top was annealed with the learned potential PET-MAD-S 1.6, and r²SCAN+rVV10 then chose among several forms. Its lattice constants are r²SCAN+rVV10's. The clean slab was relaxed in each semilocal method, also from one random shake, which found nothing lower by over 0.02 eV.", "method": {"r²SCAN+rVV10": "Plane-wave PAW in the DFT code, with a cutoff of 570 eV (the middle of a smooth one), 2 × 2 k-points centred on Γ, Gaussian smearing of 0.01 eV extrapolated to zero, and a dipole correction. Spin is collinear, with a free moment. Each site and saddle is converged to 0.03 eV/Å on DFT's own forces, and each saddle's DFT curvature along its path is negative or nearly zero, unless a doubt says otherwise. Forces had an SCF tolerance of 1e-6 eV an atom, which is looser than the default. Each energy had the default, and the program's search for lower electronic states.", "rev-vdW-DF2": "Converged in the same way in the same cell, with a cutoff of 510 eV. r²SCAN+rVV10's points didn't give its barriers, so it had a search of its own, from those paths.", "PBEsol": "Converged in the same way in the same cell, with a cutoff of 510 eV. r²SCAN+rVV10's points didn't give its barriers, so it had a search of its own, from those paths.", "HSE06+D3(BJ)": "Single points on r²SCAN+rVV10's structures, at 510 eV, with the search for lower electronic states. D3 has its published weights, under which its coefficients can jump along a path, so the barriers are HSE06's without it. Only each route's highest saddle was repeated.", "search": "The learned potential PET-OMat-S v1.0.0, corrected to this case's 482 r²SCAN+rVV10 points, proposed the structures. From 14 unlike places it found 24 sites and traced 54 paths between sites. Exchange with the surface's atoms isn't covered. Every energy here is DFT's, but which sites a saddle joins, and the stability of each point in other directions, rest on that corrected potential. Two uncorrected potentials also relaxed starts on and between the surface's caps. DFT tried 4 proposals of theirs, which gave no site under the lowest until then. Routes that stop at a minimum beneath the surface weren't sought.", "left_out": "The energies have no zero-point or thermal part, and no spin–orbit coupling. The cell is neutral, and the surface has no defects but those named."}, "known_errors": ["Against 87 measured barriers on flat faces, mostly of metals, r²SCAN+rVV10's median error is 26% (0.08 eV), more often too high than too low, which misses our mark of 20%. Between cases that share an adatom or a substrate and differ by over 0.1 eV, it has the right order in 169 of 186 pairs, with a mean error of 47% of the mean difference. The measurements have errors too, and those of different laboratories sometimes differ severalfold. Only 9 of them aren't on metals (Ge(001), Si(001), TiO2(110), graphene), and there the median error is 31% (0.09 eV), or 26% in PBEsol.", "Against 26 measured adsorption energies of metal atoms, nearly all on metals, r²SCAN+rVV10's median error is 26% (0.53 eV; always guessing the measured median gives 15%), and it binds too strongly in 21. That misses our mark of 10%.", "A harder search from other starts, begun on another potential, was made for 19 random cases of this sort (4 slower ones, on the less symmetric faces above all, had not ended, and may do worse). It changed 1 of 18 barriers by over 0.03 eV (+0.12 eV), and 3 more had a value in only one of the searches. Rearranged structures are only met by chance, and it met one over 0.1 eV below the usual search's lowest in 4 of those cases. In one its lowest site was 0.1 eV (3%) lower.", "Thicker or wider slabs of this sort weren't tried with an adatom."], "meanings": "An adsorption energy is from the clean slab and the free atom, and is negative where the atom binds. A barrier for hopping is the highest saddle on the lowest route that was found from the adatom's lowest site to a copy of it, less that site's energy. A structure counts as rearranged, and not as a site, if an atom of the slab has left its place, or if the adatom lies over 2 Å below where it would touch the slab from above (by covalent radii). The capping O isn't counted in that height, so a site may lie between the caps or under them. At a site no such O has come off the slab. Hydrogen isn't counted in that height, and at a site the hydrogens may have turned, and one may have left its atom, by up to 4.2 Å.", "doubts": ["Some of these results are doubtful; see the notes after them."], "energies_eV": {"barrier for hopping, in the easiest direction": {"r²SCAN+rVV10": 0.191, "HSE06": 0.057}, "adsorption energy at the search's lowest site, which is only metastable": {"r²SCAN+rVV10": -0.292, "rev-vdW-DF2": -0.257, "PBEsol": -0.404, "HSE06+D3(BJ)": -0.244}, "adsorption energy in a structure with a surface bond to H opened": {"r²SCAN+rVV10": -2.467, "rev-vdW-DF2": -2.164, "PBEsol": -2.329}}, "not_found": ["PBEsol has no barrier for hopping in the easiest direction, as its search ended with no route whose site and highest saddle it had both matched to converged ones.", "The barrier for hopping in the easiest direction isn't given in rev-vdW-DF2, as rev-vdW-DF2's lowest route runs below the site from which it starts, by 0.41 eV on the corrected potential (though DFT converged no well as deep), so the atom may be trapped on the way. That route's top lies 0.15 eV above the site."], "agreement_between_methods": ["The barrier for hopping spans 0.134 eV among these 2 methods, or 108% of their mean size.", "The adsorption energy spans 0.160 eV among these 4 methods, or 53% of their mean size.", "The adsorption energy in a structure with a surface bond to H opened spans 0.303 eV among these 3 methods, or 13% of their mean size.", "They agree on the sign of each energy that more than one of them gives."], "rates_per_second": {"about": "At 25, 100, 250 and 400 °C, for crossing one copy of that saddle from the site that its barrier counts from, by transition-state theory with no tunnelling or recrossing. The prefactors haven't been checked against measurements, and an error of 0.1 eV in a barrier changes a rate 49-fold at 25 °C and 5.6-fold at 400 °C.", "hopping, in the easiest direction": {"prefactor": "6.2e12, 7.8e12, 1.1e13, 1.4e13 (assumed to be kT/h, so these rates may be tenfold off or more)", "note": "The barrier is under 3 kT from 25 °C in HSE06. The motion is then no longer by separate hops, and the rate is only a scale.", "r²SCAN+rVV10": "3.7e9, 2.0e10, 1.6e11, 5.2e11", "HSE06": "6.8e11, 1.3e12, 3.1e12, 5.3e12", "fastest_over_slowest": "1.8e2, 65, 20, 10"}}, "routes_in_r²SCAN+rVV10": {"barrier for hopping, in the easiest direction": "Routes of this height span the whole plane. On the corrected potential one of them has 7 moves, of 2.3, 0.8, 1.0, 1.0, 0.5, 0.4 and 3.0 Å, and advances by (0.9, -4.8) Å."}, "sites_and_saddles_in_r²SCAN+rVV10": {"lowest site": {"nearest_neighbours_A": "1 O at 2.22", "height_over_the_clean_slab's_outermost_atom_A": 1.86, "most_displaced_atom_of_the_slab_but_any_H_that_keeps_its_bond": "O, by 0.48 Å", "adatom's_Bader_charge_e": 0.2, "adatom's_Hirshfeld_moment_muB": 5.05, "cell's_moment_muB": 5.0, "highest_filled_and_lowest_empty_level_at_the_sampled_k_points_from_the_vacuum_eV": {"r²SCAN+rVV10": [-4.22, -2.37], "HSE06+D3(BJ)": [-4.43, -1.87]}, "atoms_around_the_adatom_A": "Mn 0.00 0.00 0.00; O -0.94 0.16 -2.00; H 2.04 0.52 -1.12; H -1.23 -0.77 -2.17; O 2.74 0.86 -1.76; O -1.32 -2.44 -1.94; Si -1.38 1.48 -2.87; O -2.25 2.47 -1.92; H -2.27 -2.69 -1.93; O -0.03 2.24 -3.34"}, "saddle of the hop": {"energy_over_the_lowest_site_eV": 0.191, "nearest_neighbours_A": "1 O at 2.69, 1 H at 2.99, 1 H at 3.10, 1 O at 3.27, 1 H at 3.39, 1 Si at 3.59", "height_over_the_clean_slab's_outermost_atom_A": 2.11, "most_displaced_atom_of_the_slab_but_any_H_that_keeps_its_bond": "O, by 0.21 Å", "adatom's_Bader_charge_e": 0.12, "adatom's_Hirshfeld_moment_muB": 5.03, "cell's_moment_muB": 5.0, "highest_filled_and_lowest_empty_level_at_the_sampled_k_points_from_the_vacuum_eV": {"r²SCAN+rVV10": [-4.3, -2.63], "HSE06+D3(BJ)": [-4.51, -1.75]}, "adatom's_rough_share_of_the_motion_along_the_path": 0.47, "atoms_around_the_adatom_A": "Mn 0.00 0.00 0.00; O -1.55 -0.77 -2.06; H -1.47 1.08 -2.36; H 1.49 2.17 -1.63; O -1.00 1.93 -2.44; H -2.50 -0.98 -2.07; Si -0.62 -1.61 -3.14; O 0.61 -0.68 -3.61; O 0.13 -2.88 -2.47; H 2.12 -2.45 -2.09; O 2.30 2.55 -2.02; H 3.42 -0.51 -2.21"}, "other site 1": {"energy_over_the_lowest_site_eV": 0.091, "nearest_neighbours_A": "1 O at 2.19", "height_over_the_clean_slab's_outermost_atom_A": 2.12, "most_displaced_atom_of_the_slab_but_any_H_that_keeps_its_bond": "O, by 0.48 Å", "adatom's_Bader_charge_e": 0.17, "adatom's_Hirshfeld_moment_muB": 5.04, "cell's_moment_muB": 5.0, "highest_filled_and_lowest_empty_level_at_the_sampled_k_points_from_the_vacuum_eV": {"r²SCAN+rVV10": [-4.21, -2.44]}, "atoms_around_the_adatom_A": "Mn 0.00 0.00 0.00; O -0.14 -0.84 -2.02; H 0.38 1.85 -1.56; H -1.10 -0.87 -2.27; O 0.77 2.30 -2.36; Si 0.91 -1.42 -3.15; O -2.93 -0.99 -2.47; O 1.76 -2.65 -2.52; O 2.08 -0.39 -3.57"}, "other site 2": {"energy_over_the_lowest_site_eV": 0.166, "nearest_neighbours_A": "1 O at 2.22", "height_over_the_clean_slab's_outermost_atom_A": 1.91, "most_displaced_atom_of_the_slab_but_any_H_that_keeps_its_bond": "O, by 0.51 Å", "adatom's_Bader_charge_e": 0.2, "adatom's_Hirshfeld_moment_muB": 5.06, "cell's_moment_muB": 5.0, "highest_filled_and_lowest_empty_level_at_the_sampled_k_points_from_the_vacuum_eV": {"r²SCAN+rVV10": [-4.38, -2.6]}, "atoms_around_the_adatom_A": "Mn 0.00 0.00 0.00; O -1.10 -0.98 -1.66; H -0.33 1.80 -1.59; H -2.04 -0.82 -1.83; H 2.04 2.11 -1.17; O -0.89 1.88 -2.39; Si -0.22 -1.60 -2.93; O 0.94 -0.60 -3.40; O 0.61 -2.87 -2.36; H 2.47 -2.41 -1.94; O 2.68 2.57 -1.74"}, "other site 3": {"energy_over_the_lowest_site_eV": 0.215, "nearest_neighbours_A": "1 O at 2.24, 1 O at 2.52", "height_over_the_clean_slab's_outermost_atom_A": 1.53, "most_displaced_atom_of_the_slab_but_any_H_that_keeps_its_bond": "O, by 0.46 Å", "adatom's_Bader_charge_e": 0.27, "adatom's_Hirshfeld_moment_muB": 5.07, "cell's_moment_muB": 5.0, "highest_filled_and_lowest_empty_level_at_the_sampled_k_points_from_the_vacuum_eV": {"r²SCAN+rVV10": [-3.8, -2.3]}, "atoms_around_the_adatom_A": "Mn 0.00 0.00 0.00; O 1.64 -0.29 -1.50; O -1.66 -0.80 -1.72; H 1.79 0.67 -1.68; H 1.12 2.14 -0.83; H -2.04 -1.70 -1.61; O 1.76 2.39 -1.58; O -1.04 1.28 -3.04; Si -2.32 0.44 -2.53; Si 2.43 -1.25 -2.56; O -3.25 1.39 -1.59"}, "structure with a surface bond to H opened": {"found": "Apart from the search, by a relaxation that began with the atom inside such a bond. Here one O–H bond has gone from 0.97 to 3.42 Å, with that H 1.64 Å from the adatom. Any other method relaxed this structure.", "nearest_neighbours_A": "1 H at 1.64, 1 O at 1.94, 1 O at 2.20", "height_over_the_clean_slab's_outermost_atom_A": 1.18, "most_displaced_atom_of_the_slab_but_any_H_that_keeps_its_bond": "H, by 2.94 Å, with its neighbours 1 Mn at 1.64 Å", "adatom's_Hirshfeld_moment_muB": 4.77, "atoms_around_the_adatom_A": "Mn 0.00 0.00 0.00; H -0.51 -0.23 1.55; O 1.50 0.43 -1.14; O -1.67 -0.16 -1.42; H -2.08 -1.06 -1.36; H 1.84 2.10 -1.32; Si 2.38 -0.44 -2.15; Si -2.32 1.13 -2.21; O -1.02 1.97 -2.66; O -2.28 -2.73 -1.23; O -0.09 -2.74 -2.65; O 1.47 -0.83 -3.46; O 3.14 -1.72 -1.48; H 2.72 -2.59 -1.30; O 2.19 3.02 -1.45; O -3.23 2.03 -1.21"}}, "in_the_other_searches": {"rev-vdW-DF2": {"lowest site": {"nearest_neighbours_A": "1 O at 2.25", "size_of_the_adatom's_moment_muB": 4.96}, "saddle of the easiest hop": {"nearest_neighbours_A": "1 H at 3.40, 1 O at 3.67, 1 O at 3.87, 1 H at 4.06, 1 O at 4.23, 1 H at 4.38, 1 H at 4.40", "size_of_the_adatom's_moment_muB": 5.01}}, "PBEsol": {"lowest site": {"nearest_neighbours_A": "1 O at 2.16", "size_of_the_adatom's_moment_muB": 4.95}}}, "clean_surface": {"band_edges_on_a_Γ_centred_3x3_mesh_from_the_vacuum_eV": {"r²SCAN+rVV10": [-8.37, -1.91], "HSE06+D3(BJ)": [-9.29, -1.64]}, "the_same_at_the_k_points_of_the_adatom's_runs,_which_can_miss_the_edges": {"r²SCAN+rVV10": [-8.36, -1.91], "HSE06+D3(BJ)": [-9.28, -1.64]}}, "free_atom": {"moment_muB": {"r²SCAN+rVV10": 5.0, "rev-vdW-DF2": 5.0, "PBEsol": 5.0, "HSE06+D3(BJ)": 5.0}}, "notes_on_the_results": {"doubts": ["The search's lowest site opens no bond of the surface's caps. A separate start, with the atom inside one of the surface's bonds to H, ended with one O–H bond open, 2.18 eV lower in r²SCAN+rVV10. So any barriers are those of a metastable adatom, and the barrier to that reaction wasn't calculated.", "The search in r²SCAN+rVV10 and rev-vdW-DF2 ended with a site or path that DFT hadn't converged and that might change a barrier.", "The search in PBEsol stopped at its limit of paths or time, with rival routes untraced, so a barrier may be too high, and the direction that is called the easiest is only the easiest that was found.", "In rev-vdW-DF2 the routes are those of an earlier round of the search. The last round's corrected potential lost one of them, or put its site or top at a point that DFT hadn't converged, within 0.1 eV.", "For the lowest site, the program warned in HSE06+D3(BJ) that D3's coefficients switch near this geometry, which affects the adsorption energy."]}, "run_times": ["r²SCAN+rVV10 relaxation of a clean slab (147 atoms): 150 s on 16 vCPUs (AMD EPYC).", "search for sites and paths on the learned potential PET-OMat-S v1.0.0 (148 atoms): 2,788 s on 16 vCPUs (AMD EPYC).", "r²SCAN+rVV10 single points that steer the search in the DFT code, 96 runs (148 atoms): 112 to 1,647 s each on 16 vCPUs (AMD EPYC, AMD EPYC 9755, Intel Xeon, Intel Xeon 6975P-C).", "search for sites and paths on the learned potential PET-OMat-S v1.0.0, corrected to the DFT points so far, 31 runs (148 atoms): 1,412 to 18,067 s each on 16 vCPUs (AMD EPYC, Intel Xeon).", "r²SCAN+rVV10 points that settle a minimum, and its search for lower states, in the DFT code, 5 runs (148 atoms): 853 to 3,757 s each on 16 vCPUs (AMD EPYC, Intel Xeon).", "r²SCAN+rVV10 points that settle a saddle, and its search for lower states, in the DFT code, 25 runs (148 atoms): 231 to 5,403 s each on 16 vCPUs (AMD EPYC, Intel Xeon, Intel Xeon 6975P-C).", "search for sites between the caps, on the learned potential PET-OMat-S v1.0.0 (148 atoms): 289 s on 16 vCPUs (AMD EPYC).", "search for sites between the caps, on the learned potential PET-MAD-S v1.6.0 (148 atoms): 259 s on 16 vCPUs (AMD EPYC).", "r²SCAN+rVV10 single points that steer the search in the DFT code, 8 runs (148 atoms): 19 to 32 s each on one H100.", "r²SCAN+rVV10 points that settle a minimum, and its search for lower states, in the DFT code, 5 runs (148 atoms): 51 to 100 s each on one H100.", "r²SCAN+rVV10 points that settle a saddle, and its search for lower states, in the DFT code, 8 runs (148 atoms): 52 to 283 s each on one H100.", "r²SCAN+rVV10 single point of a clean slab, with the search for lower states, in the DFT code (147 atoms): 100 s on 16 vCPUs (AMD EPYC).", "r²SCAN+rVV10 states of a free atom in the DFT code (1 atoms): 38 s on 8 vCPUs (AMD EPYC).", "r²SCAN+rVV10 single point of a clean slab, for its band edges, in the DFT code (147 atoms): 8 s on one H200.", "rev-vdW-DF2 relaxation of a clean slab, 2 runs (147 atoms): 79 to 175 s each on 16 vCPUs (AMD EPYC).", "rev-vdW-DF2 points that settle a minimum, and its search for lower states, in the DFT code, 6 runs (148 atoms): 32 to 100 s each on one H100.", "PBEsol relaxation of a clean slab, 2 runs (147 atoms): 68 to 172 s each on 16 vCPUs (AMD EPYC).", "PBEsol points that settle a minimum, and its search for lower states, in the DFT code, 9 runs (148 atoms): 32 to 110 s each on one H100.", "rev-vdW-DF2 single point of a clean slab, with the search for lower states, in the DFT code (147 atoms): 112 s on 16 vCPUs (AMD EPYC).", "rev-vdW-DF2 states of a free atom in the DFT code (1 atoms): 78 s on 8 vCPUs (Intel Xeon).", "rev-vdW-DF2 points that settle a saddle, and its search for lower states, in the DFT code, 43 runs (148 atoms): 40 to 279 s each on one H100.", "rev-vdW-DF2 single points that steer the search in the DFT code, 75 runs (148 atoms): 13 to 33 s each on one H100.", "PBEsol single point of a clean slab, with the search for lower states, in the DFT code (147 atoms): 172 s on 16 vCPUs (AMD EPYC).", "PBEsol states of a free atom in the DFT code (1 atoms): 24 s on 8 vCPUs (Intel Xeon).", "PBEsol points that settle a saddle, and its search for lower states, in the DFT code, 11 runs (148 atoms): 32 to 164 s each on one H100.", "PBEsol single points that steer the search in the DFT code, 54 runs (148 atoms): 13 to 29 s each on one H100.", "HSE06+D3(BJ) single point of a clean slab, with the search for lower states, in the DFT code (147 atoms): 44 s on one H100.", "HSE06+D3(BJ) states of a free atom in the DFT code (1 atoms): 58 s on 8 vCPUs (Intel Xeon).", "HSE06+D3(BJ) single point of a clean slab, for its band edges, in the DFT code (147 atoms): 13 s on one H100.", "HSE06+D3(BJ) single points, with the search for lower states, in the DFT code (148 atoms): 90 s on one H100."]}